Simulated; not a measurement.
{"formula": "KCeAgSe3", "space_group": "P2_1/m", "property": "Bader charges", "method": {"name": "r²SCAN+rVV10, with Bader's analysis of the density", "program": "our DFT code", "known_error": "In our tests on over 100 crystals, our DFT code's and VASP's mean charges of an element differed by 0.01 e in the median, and by about 0.3 e at most, in perchlorates, where our DFT code's match a calculation with all the electrons."}, "notes": ["Sites are numbered by element in the order of the structure's list, and are given only where an element's atoms differ by 0.05 e or more.", "A Bader charge is not an oxidation state: in a salt it's usually smaller, and in an alloy it also counts how the atoms share the space.", "Our own script averages the atoms' charges, and gives any maximum of the density on a bond between two like atoms of a non-metal or metalloid to those atoms.", "The remaining notes are on the crystal's structure and ground state.", "r²SCAN leaves the 4f electron of trivalent Ce at the Fermi level, which can make an insulator a metal. A partly filled 4f shell has several states in r²SCAN, and a calculation can end in one that is up to 0.1 eV per atom above the lowest.", "r²SCAN+rVV10 puts Cu's and Ag's filled d levels too high, so such a compound's gap is typically 0.6 to 1.1 eV too narrow, and can close."], "caution": "The crystal's structure or ground state is in some doubt; see the notes after the results.", "values": {"mean_charges_e": {"K": 0.82, "Ag": 0.2, "Ce": 1.83, "Se": -0.95}, "charges_of_unlike_sites_e": {"Se1": -0.98, "Se2": -1.07, "Se3": -0.8}, "mean_basin_volumes_Å3": {"K": 21.7, "Ag": 20.1, "Ce": 19.4, "Se": 36.0}}, "structure": {"cell": {"a": 8.706, "b": 4.261, "c": 9.549, "beta": 105.8}, "sites": [["K", "2e", 0.2104, 0.25, 0.2531], ["Ag", "2e", 0.081, 0.25, 0.5907], ["Ce", "2e", 0.6847, 0.25, 0.1602], ["Se", "2e", 0.1084, 0.25, 0.8723], ["Se", "2e", 0.5434, 0.25, 0.8472], ["Se", "2e", 0.7554, 0.25, 0.4638]], "relaxed_in": "r²SCAN+rVV10", "starting_structure": "a calculated one from the Alexandria database"}, "ground_state": {"method": "r²SCAN+rVV10", "program": "our DFT code", "energy_above_hull_meV_per_atom": 22, "magnetic_order": "none"}, "notes_on_the_results": {"notes": ["The remaining notes are on the crystal's structure and ground state.", "Its Ce comes out tetravalent, with no moment, which is doubtful in a compound without N, O, F or Cl: in our tests Ce was trivalent in all 30 such compounds that had a gap and a measured structure, though most of their formulas ask for that. So the real crystal, if it exists, may have moments on Ce, and then a narrower gap or none, whatever the method's usual error."]}, "run_times": {"this_property": ["Our DFT code, r²SCAN+rVV10 single point with Bader charges (12 atoms, 120 k-points): 60 s on 16 vCPUs (Intel Xeon)."]}}